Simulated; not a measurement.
{"film": "amorphous In–Ga–Zn oxide (In:Ga:Zn = 2:1:2)", "defect": "one added F", "series": "Added F atoms in amorphous In–Ga–Zn oxide (In:Ga:Zn = 2:1:2), from site to site", "method": "Plane-wave PAW DFT in our DFT code, at the one k-point (¼, ¼, ¼) and at the film's own fixed lattice. r²SCAN found the structures, with the middle of a smooth cutoff at 330 eV in the searches and then at 540 eV. HSE06, DD-PBE0 and HISS are single points at those structures, at 510 eV. DD-PBE0 has 1/ε∞ = 0.265 of exact exchange, by the film's calculated ε∞, and HISS is a double range-separated hybrid. An even number of electrons was relaxed without spin, and then tested for a lower magnetic state in r²SCAN, but not in the hybrids. \"HSE06, relaxed\" is no single point, but has each structure converged again in HSE06. At each charge DFT relaxed starting structures about the site. Where a first round of those gave a form of the wanted sort, with an even number of electrons, a learned potential proposed more. The lowest form of that sort was taken, which needn't be the lowest in the cell. Where hops were searched, it then settled, step by step, into any lower minimum that it reaches with its charge kept, either over less than 0.2 eV or, if that minimum is no hop away, by a way no higher than its lowest hop. The film wasn't annealed about it. Only the ion F⁻ was searched, between the film's atoms or in the place of an O that it pushes out. The first starts lay within about 3.5 Å of the chosen O, and were followed wherever they relaxed to. A formation energy has the Fermi level at the same method's conduction edge, counts F from ½F₂ at rest, and has Kumagai and Oba's correction for a charge's images. The edges are from a 2×2×2 mesh through Γ. Electrons that spread over more than a quarter of the atoms are the band's, and give no value. Atoms' charges and spins, lengths and harmonic wavenumbers are r²SCAN's, the last with all but the defect's own atoms held. A free energy adds the ideal gases, those atoms' modes and an O₂'s spin states, less the chosen O's three modes for each O of the film that those atoms include or replace, and no other change in the film's vibrations or edges. To see whether the glass itself had relaxed, each of r²SCAN's forms was undone and relaxed, which can miss a gain. A form one hop away wasn't, and may include one. It's the end of a hop that was recorded, and others may end lower. In, Ga and Zn count as bonded to O, F or N within 2.65, 2.35 and 2.5 Å, and to Cl within 0.35 more. Two anions are bonded within 2.1 Å, or 2.3 with Cl. A metal's count of O leaves out an added O₂. Its bond to O is broken or made if it passes that length by 0.15 Å on both sides. Coordinates are in Å from the middle of the defect's anions, or from the O that has most of a lone hole, as are a form's distances to the chosen site and to other forms. The film's change leaves out any atom that is added or taken out, with its bonds.", "film's_making": "The film is modelled by 7 cubic, periodic and stoichiometric cells of 161 atoms, with no surface and no hydrogen of their own. A learned potential cooled each from a melt, at 10 K/ps from 1,900 to 700 K, at no pressure. 1 more of this film's cells was dropped for beginning to crystallise. r²SCAN relaxed the cells to zero pressure, though a cube keeps a shear stress of about 1 GPa, and aged them: it put a vacancy (neutral, and +2) or a proton at each O, or a hydride beside each metal atom, relaxed, undid that and relaxed again, and kept any form that was over 0.04 eV lower with no O–O or metal–metal bond. A wider search can still find lower ones. A sputtered or ALD film isn't made so, and its structure may differ.", "known_errors": "At 30 sites of ten such defects in three compositions, r²SCAN's search was repeated with up to twice the starts and other random shakes. Of their 55 forms, 51 kept their energy within 0.05 eV. The other four differed by 0.3 to 0.5 eV (20 to 35% of r²SCAN's mean gap), two each way, so a search can miss a lower form. In cells four times as large, relaxed again in r²SCAN at the lower cutoff and with no new search, 55 formation energies moved by 0.13 eV, and 39 levels by 0.12 (root mean squares; both about 9% of that gap). Those of charged added O, of two holes and of two trapped electrons moved by up to 0.5. At the same structures, 16 r²SCAN levels differed in VASP by 0.04 eV, and 47 formation energies by 0.08 (root mean squares; 3 and 6% of that gap).", "lab_check": "No energy or level of this defect in an amorphous film was compared with a measurement, so those and their trends with composition are unchecked. In crystals, the enthalpies of making ZnF₂ and GaF₃ from their metals' oxides and F₂, with O₂ given off, were compared with measured ones, at 298 K and with r²SCAN's harmonic modes. HSE06's were 2.5% off (0.05 eV for each F; a root mean square), within our bar of 0.2 eV, r²SCAN's and DD-PBE0's 3%, and HISS's 6%. HSE06's gap of amorphous InGaZnO₄ is 21% under measured ones, and DD-PBE0's and HISS's are 8 to 9% over.", "cell": {"atoms": "In28 Ga14 Zn28 O91", "side_Å": 12.74, "film's_density_g/cm³": 6.03}, "site": "cell 1, site 81, an O that was chosen at random, apart from its cell's others", "cell's_gap_eV": {"r²SCAN": 1.28, "HSE06": 2.4, "DD-PBE0": 3.24, "HISS": 3.3, "HSE06, relaxed": 2.45}, "calculated_static_permittivity_in_the_correction": 13.2, "charges": [{"charge": "−1", "starting_structures": "45", "it_is": "a fluoride ion", "its_anions": [{"atom": "F", "its_metals_(and_how_many_O_each_has)": "Zn at 2.18 Å (4 O), In at 2.30 Å (5 O), In at 2.45 Å (5 O)", "Bader_charge_e": -0.82}], "from_the_chosen_site_Å": 4.26, "film's_change": {"furthest_move": "O by 0.53 Å", "move_over_0.5_Å": "1 O"}, "atoms_within_3.5_Å_xyz": "F 0.00 0.00 0.00; Zn -0.37 1.66 1.37; In -1.81 0.63 -1.28; In 0.25 -1.46 1.95; Zn 2.09 -1.38 -0.34; O 0.47 -2.60 0.17; O -2.21 1.36 0.72; O 1.00 2.65 0.26; O 0.38 0.49 2.80; O 2.87 0.46 -0.65; O -2.60 -1.30 -1.01; O -0.92 0.12 -3.07; O 2.35 -1.32 1.76; O -1.95 -1.51 2.25; Ga 0.52 2.99 -1.53; O 1.95 -1.28 -2.48; O -1.27 2.71 -1.64; Ga 2.79 2.06 0.26", "its_own_atoms'_wavenumbers_cm⁻¹": [288, 239, 183], "formation_energy_eV": {"r²SCAN": -3.05, "HSE06": -2.96, "DD-PBE0": -3.34, "HISS": -3.51, "HSE06, relaxed": -2.98}, "of_which_the_images'_correction_in_r²SCAN_eV": 0.1, "to_add_for_a_free_energy_eV": {"against": "1 bar of F₂", "100 °C": 0.31, "250 °C": 0.42}}], "note_on_the_runs": "A run of rough relaxations has up to four, with the time of all and the steps of the longest.", "run_times": ["rough r²SCAN relaxations of a search, in our DFT code, 13 runs (161 to 162 atoms): 147 to 714 s each on 4 vCPUs (AMD EPYC, Intel Xeon).", "relaxations with a learned potential, and not DFT (162 atoms): 8 s on one shared H100.", "r²SCAN relaxation and single point, in our DFT code (162 atoms): 404 s on 8 vCPUs (Intel Xeon).", "single points in HSE06, DD-PBE0, HISS, with the search for lower states, in our DFT code (162 atoms): 48 s on one H100.", "HSE06 relaxation and single point, in our DFT code (162 atoms): 26 s on one H100.", "r²SCAN force constants by finite differences, in our DFT code, 2 runs (161 to 162 atoms): 152 to 160 s each on 8 vCPUs (AMD EPYC).", "the molecule F₂ in each method, with its modes, in our DFT code (2 atoms): 199 s on 8 vCPUs (AMD EPYC).", "rough r²SCAN relaxations of a search, in our DFT code (161 atoms): 8 s on one H200.", "r²SCAN relaxation and single point, in our DFT code (161 atoms): 17 s on one H200.", "single points in HSE06, DD-PBE0, HISS, with the search for lower states, in our DFT code (161 atoms): 44 s on one H200.", "HSE06 relaxation and single point, in our DFT code (161 atoms): 26 s on one H200.", "single points in r²SCAN, HSE06, DD-PBE0, HISS, with the search for lower states, in our DFT code (161 atoms): 134 s on one H200.", "single points in HSE06, with the search for lower states, in our DFT code (161 atoms): 34 s on one H200."]}